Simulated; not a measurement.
{"film": "amorphous In–Zn oxide (In:Zn = 1:5)", "defect": "one added H", "method": "Plane-wave PAW DFT in VASP 6.6.1, with the potentials In_d, Ga_d_GW, Zn, O and H, at 450 eV, in a periodic amorphous cell of about 72 metal atoms, made self-consistent at the one k-point (¼, ¼, ¼). Each run begins with a rough one in PBEsol, which in a charged cell gives a BRMIX warning, as it starts from neutral atoms. Every run is a single point at a structure that r²SCAN relaxed in our DFT code, in a cell that a learned potential had quenched. A defect's structure is a minimum from a search about one site. It needn't be the lowest there, nor its charge the stable one. The cell has one defect for about 100 O, and a uniform background cancels any charge. Its O are matched to the perfect film's by the least movement, which also names any vacant site, and a distance from the defect is from the nearest of that site and its H. r²SCAN and LAK are meta-GGAs, and HSE06 is a screened hybrid. A shift is a core electron's binding energy, as XPS sees it, less its element's mean in the perfect cell. An initial-state shift has no hole, and is that of the depth of r²SCAN's 1s level, for the metals too. A shift with the hole comes from the cost in total energy of taking an electron from one atom's O 1s, In 3d, Ga 2p or Zn 2p shell and out of the cell, while the valence electrons relax, without spin, and the atoms and the other core electrons are held. That cost less the 1s level's depth is set against its mean over eight O, or two atoms of that metal, drawn at random from the perfect cell, and the difference is added to the initial-state shift. A defect's cell is aligned with the perfect one on the levels of the half of the atoms that lie furthest from the defect. The atoms described are any hydroxyl's O, the nearest metal to any H on metal and, where electrons are trapped, the nearby metal or pair of metals whose spheres gain most s electrons in r²SCAN. Beside an H, those must also match the metals that hold the electrons in our DFT code. If that leaves no O or no metal, the most changed one is added, which is that within 4 Å whose 1s level the defect moves most, up or down. In, Ga and Zn count as bonded to O within 2.65, 2.35 and 2.5 Å, and to H within 2.45, 2.2 and 2.25, and H to O within 1.3.", "film's_making": "The film is modelled by 6 cubic, periodic and stoichiometric cells of 150 atoms, with no surface and no hydrogen of their own. A learned potential cooled each from a melt, at 30 K/ps from 1,900 to 700 K, at no pressure. Most compositions were cooled more slowly, but those like this one then tend to crystallise. 2 more of this film's cells were dropped for beginning to crystallise. r²SCAN relaxed the cells to zero pressure, though a cube keeps a shear stress of about 1 GPa, and aged them: it put a vacancy (neutral, and +2) or a proton at each O, or a hydride beside each metal atom, relaxed, undid that and relaxed again, and kept any form that was over 0.04 eV lower with no O–O or metal–metal bond. A wider search can still find lower ones. A sputtered or ALD film isn't made so, and its structure may differ.", "known_errors": "An initial-state shift can have the wrong sign beside a defect: in our first 450 or so defects, r²SCAN's hole added 0.4 to 1.0 eV at a hydroxyl, and took 0.3 to 1.0 eV from a metal with trapped electrons, 0.2 ± 0.1 from a hydride's metal and 0.1 ± 0.2 from an O beside a vacancy. Beside a charged defect that was alone, with no free carriers, the shifts would be roughly 0.2 eV higher for each positive charge and lower for each negative one, which can be 100% of them, and that isn't added. The few drawn atoms leave the zero of the shifts with a hole unsure by about 0.04 eV, or 8% of a shift of 0.5 eV. In five defects' cells, a cutoff of 600 eV or four k-points moved r²SCAN's shifts by at most 0.01 eV, or 2% of their mean size. Between gases, such shifts were within about 5% of those of PySCF with all electrons, though each metal had only two or three gases. No larger cell was tried, and no second code has repeated a film.", "lab_check": "Against hydroxyls' measured O 1s shifts in eight crystalline hydroxides and oxyhydroxides, r²SCAN's were 14% (0.16 eV) off on average, mostly too small, which passes our bar of 25%. LAK's and HSE06's were 12% off. In amorphous InGaZnO₄, ZnGa₂O₄ and ZnAl₂O₄, seven separations of O 1s from a metal's line, less the same in that metal's own oxide, were 92% (0.23 eV) off in r²SCAN, which misses that bar, though the sources themselves scatter by 0.1 to 0.3 eV. The shifts of metal–metal bonds in GaSe and InSe had the right sign and were 33% too small, but are too few for a test. No shift at a vacancy or a hydride was checked.", "series": "XPS shifts: added H atoms in amorphous In–Zn oxide (In:Zn = 1:5)", "cell": {"name": "cell 5, site 98", "atoms_with_no_defect": "In12 Zn60 O78", "side_Å": 12.18, "film's_density_g/cm³": 5.92}, "charge": "−1", "hydrogen_is": "a hydroxyl", "atoms_within_4_Å_of_the_defect_or_described_below,_by_their_numbers_in_this_cell,_xyz_in_Å": "H 150: 0.00 0.00 0.00; O 120: -0.11 0.82 -0.54; O 125: 0.60 -1.15 1.26; Zn 52: -0.78 -2.30 0.54; Zn 65: 0.17 2.41 0.68; Zn 40: 2.49 0.13 0.55; Zn 20: -0.12 -0.12 2.74; O 78: 2.43 -0.62 -1.21; In 11: -1.96 1.59 -1.48; O 79: -0.37 -2.51 -1.51; In 3: 1.32 1.08 -2.47; O 138: 0.62 1.76 2.49; Zn 33: 1.61 -2.46 -1.31; O 143: -1.84 2.76 0.53; O 89: -2.07 0.16 2.75; O 98: -2.72 -2.10 0.44; O 91: -2.35 -0.16 -2.71; Zn 61: -3.20 -1.18 -1.22; O 101: -3.61 0.56 -0.22; Zn 15: 2.22 -2.21 1.97; Zn 47: -3.36 -0.59 1.47; O 147: -0.50 2.32 -2.87; In 1: -0.92 -1.59 -3.31; O 121: 3.22 1.98 0.68; Zn 68: -2.19 2.13 2.37; O 141: 0.76 -0.50 -3.78; O 93: 2.33 -3.21 0.38; Zn 26: 2.86 2.68 -1.11", "about_this_form": ["In r²SCAN this form's highest filled level lies over the conduction edge or within 0.3 eV of it, so in a larger cell the band may take its electrons.", "Its H is bonded as at charge +1, and metals nearby trap the two further electrons. Except in Ga-rich films with no In, such forms nearly always lie over their site's form at +1 in HSE06, even with the Fermi level at the conduction edge.", "The film doesn't go back once this defect is undone, so its changes include a lasting rearrangement."], "atoms": [{"line": "O 1s of atom 120", "is": "a hydroxyl's O", "neighbours_(and_how_many_O_each_metal_has)": "Zn at 2.02 Å (4 O), In at 2.21 Å (6 O), In at 2.42 Å (5 O); H at 0.986 Å", "from_the_defect_Å": 0.99, "in_the_perfect_film": "Zn at 1.96 Å (4 O), In at 2.13 Å (5 O), In at 2.20 Å (6 O), Zn at 2.23 Å (5 O)", "moved_from_there_Å": 0.51, "initial-state_shift_in_r²SCAN_eV": 0.95, "of_which_the_change_from_the_perfect_film_eV": 0.88, "shift_with_the_hole_eV": {"r²SCAN": 1.37, "LAK": 1.5, "HSE06": 1.34}}, {"line": "Zn 2p of atom 26", "is": "a metal with a share of the trapped electrons", "neighbours": "O at 1.95 and 1.95 Å; nearest metal In at 2.60 Å", "from_the_defect_Å": 4.07, "in_the_perfect_film": "O at 1.99, 2.00, 2.04 and 2.11 Å; nearest metal Zn at 2.66 Å", "moved_from_there_Å": 1.25, "s_electrons_gained_in_r²SCAN": 0.15, "initial-state_shift_in_r²SCAN_eV": 1.17, "of_which_the_change_from_the_perfect_film_eV": 0.68, "shift_with_the_hole_eV": {"r²SCAN": 0.16, "LAK": 0.08, "HSE06": 0.05}}, {"line": "In 3d of atom 3", "is": "a metal with a share of the trapped electrons", "neighbours": "O at 2.13, 2.20, 2.24, 2.39 and 2.42 Å; nearest metal Zn at 2.60 Å", "from_the_defect_Å": 3.0, "in_the_perfect_film": "O at 2.08, 2.12, 2.13, 2.21 and 2.24 Å; nearest metal Zn at 3.15 Å", "moved_from_there_Å": 0.14, "s_electrons_gained_in_r²SCAN": 0.1, "initial-state_shift_in_r²SCAN_eV": 0.13, "of_which_the_change_from_the_perfect_film_eV": -0.07, "shift_with_the_hole_eV": {"r²SCAN": -0.57, "LAK": -0.61, "HSE06": -0.74}}], "other_atoms_within_4_Å": {"columns": "the atom (and its neighbours), its distance from the defect in Å, its initial-state shift in r²SCAN, and the change in that from the perfect film, in eV", "rows": ["O 125 (Zn4) 1.80 0.13 0.13", "Zn 52 (4 O) 2.49 0.14 0.04", "Zn 65 (4 O) 2.51 0.34 0.37", "Zn 40 (4 O, was 5 O) 2.55 0.79 0.51", "Zn 20 (4 O) 2.75 -0.18 0.04", "O 78 (InZn3) 2.78 0.15 0.04", "In 11 (6 O) 2.92 0.08 -0.15", "O 79 (In2Zn2) 2.95 0.12 -0.06", "O 138 (Zn4) 3.11 0.18 0.08", "Zn 33 (4 O) 3.21 -0.14 -0.04", "O 143 (In2Zn3) 3.36 0.14 -0.17", "O 89 (Zn4) 3.44 0.32 0.01", "O 98 (Zn4) 3.46 0.10 -0.02", "O 91 (In2Zn2) 3.59 0.57 -0.08", "Zn 61 (4 O) 3.62 0.29 0.03", "O 101 (In2Zn3) 3.66 0.02 -0.01", "Zn 15 (4 O) 3.70 0.49 0.20", "Zn 47 (4 O) 3.71 -0.04 0.00", "O 147 (In2Zn2) 3.73 -0.11 0.08", "In 1 (4 O) 3.79 0.52 0.02", "O 121 (Zn4) 3.84 0.50 0.42", "Zn 68 (4 O) 3.87 0.13 0.02", "O 141 (In3Zn) 3.88 0.28 -0.05", "O 93 (Zn4) 3.98 -0.01 -0.03"]}, "initial-state_shifts_in_r²SCAN_of_the_cell's_77_O_other_than_a_hydroxyl's": {"mean_change_from_the_perfect_film_of_the_13_within_4_Å_eV": 0.03, "greatest_eV": {"here": 0.92, "at_the_same_sites_in_the_perfect_film": 0.9}, "number_over_+0.8_eV": {"here": 1, "at_the_same_sites_in_the_perfect_film": 1}}, "rough_addition_to_the_shifts_beside_the_defect_if_it_were_alone,_with_no_background_or_free_carriers,_as_a_point_charge_in_the_film's_calculated_static_permittivity_eV": -0.23, "mean_seconds_for_one_hole_on_16_vCPUs,_with_the_last_two_starting_from_r²SCAN's_orbitals": {"the start in PBEsol": 182, "r²SCAN": 281, "LAK": 451, "HSE06": 1894}, "run_times": ["r²SCAN ground state, with core levels and field gradients, in VASP, 2 runs (150 to 151 atoms): 380 to 492 s each on 16 vCPUs (AMD EPYC, Intel Xeon).", "single points with a core hole in r²SCAN, then LAK, then HSE06, in VASP, 3 runs (151 atoms): 2,591 to 3,225 s each on 16 vCPUs (AMD EPYC, Intel Xeon).", "LAK ground state, with core levels and field gradients, in VASP (151 atoms): 387 s on 16 vCPUs (Intel Xeon).", "HSE06 ground state, with core levels and field gradients, in VASP (151 atoms): 1,910 s on 16 vCPUs (Intel Xeon)."]}